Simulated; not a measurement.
{"formula": "PbS", "space_group": "Fm-3m", "property": "relaxed structure and ground state", "method": {"name": "revPBE+D3", "program": "dft", "in_general": "The crystal is relaxed with density functional theory in a plane-wave PAW code, using revPBE+D3, with spin. That is revPBE, a GGA functional, with the D3(BJ) correction for dispersion forces. DFT starts from a learned potential's guess (PET-MAD or PET-OMat) where that lies near the starting structure, and from the starting structure too where the guess goes far. A few collinear magnetic orders are tried wherever a moment survives, and the relaxation keeps the starting symmetry unless such an order lowers it. All this is at 0 K, for perfectly ordered crystals, without zero-point energy, spin–orbit coupling or a Hubbard U.", "caveats": ["Spin–orbit coupling, which is left out, may narrow or close this gap. In our tests on 186 insulators with lead, pooled over methods from PBE and r²SCAN to hybrids and G₀W₀, it took 0.3 eV off the gap in the median, and up to 1.4."]}, "values": {"volume_Å3_per_atom": 25.88, "density_g_per_cm3": 7.68, "formation_energy_eV_per_atom": -0.612, "band_gap_eV": 0.4, "least_direct_gap_eV": 0.4, "magnetic_order": "none"}, "structure": {"cell": {"a": 5.916}, "sites": [["Pb", "4a", 0, 0, 0], ["S", "4b", 0.5, 0.5, 0.5]], "relaxed_in": "revPBE+D3", "starting_structure": "a measured one from the Crystallography Open Database", "before_relaxation": {"space_group": "Fm-3m", "cell": {"a": 5.93}, "sites": [["Pb", "4a", 0, 0, 0], ["S", "4b", 0.5, 0.5, 0.5]]}}, "measured": ["Measured at 250 K: a = 5.930 Å (Noda et al., Acta Crystallographica C, 1987; COD 9013402). The relaxed volume is 0.7% smaller."], "notes_on_the_results": {"notes": ["Relaxed PbS: space group Fm-3m, 2 atoms in the primitive cell, 25.88 Å³ per atom, 7.68 g/cm³", "Neighbours: Pb has 6 S at 2.96 Å [PbS₆ octahedron]. S has 6 Pb at 2.96 Å.", "Formation energy: −0.612 eV per atom, from fcc Pb (space group Fm-3m) and orthorhombic S₈ (space group Fddd).", "Magnetism: no moments survive from a start with parallel spins.", "Band gap (revPBE+D3): 0.40 eV, direct, at L. Spin–orbit coupling, which is left out, may narrow or close this gap. In our tests on 186 insulators with lead, pooled over methods from PBE and r²SCAN to hybrids and G₀W₀, it took 0.3 eV off the gap in the median, and up to 1.4."]}, "run_times": {"this_calculation": ["revPBE+D3 single point, 2 runs (2 atoms): 1 s (9×9×9 k-mesh) and 2 s (6×6×6 k-mesh, spin-polarised) on 4 vCPUs (Intel Xeon).", "revPBE+D3 relaxation (2 atoms, 7×7×7 k-mesh, 5 steps): 6 s on 4 vCPUs (Intel Xeon).", "revPBE+D3 single point with band energies, 3 runs (2 atoms, 432 k-points): from 1 s (bands at 12 k-points) to 3 s (bands at 97 k-points) on 4 vCPUs (Intel Xeon), summing to 5 s.", "s-dftd3, D3 dispersion energies at several volumes (2 atoms): 1 s on 4 vCPUs (AMD EPYC).", "Together these used 60 vCPU-seconds."]}}